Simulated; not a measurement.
{"formula": "GaSiTe", "space_group": "R-3m", "property": "phonon spectrum", "method": {"name": "harmonic phonons by finite displacements in r²SCAN+rVV10", "program": "The DFT code for the forces and phonopy 4.13 for the interpolation, with our own scripts for the force constants and sums", "known_error": "In our tests of r²SCAN on insulators without moments, the highest optical frequency at Γ, without any longitudinal shift, was typically 1.3% from the measured one (91 crystals) and the entropy at 298 K 1.2% (62), with nine in ten within about 6 and 4%, but one soft polar mode was 30% too low."}, "notes": ["The force constants are from frozen waves at 4 distinct wavevectors, on a superlattice that is at least 7 Å across.", "The LO–TO splitting is from Born charges and ε∞ found by perturbation theory with r²SCAN.", "The sums over the modes are given whether or not the crystal survives to each temperature, and leave out anharmonicity and thermal expansion.", "An instability between the calculated wavevectors could be missed, as could a weak one to a uniform strain.", "The Debye temperature is that of a Debye spectrum with the same mean frequency, and can lie far from the usual one, which rests on the sound waves.", "The dispersion's lines are in the reciprocal axes of the conventional cell, and run from Γ up to the wave that doubles the primitive cell. A point with * is interpolated, which is least sure for the lowest branches, and can make a real mode imaginary. At ζ = 0 the longitudinal modes have their shift for that direction. On a superlattice under 10 Å across, a low mode with * can be off by half or more, as one was in our test of HfVGe.", "Wavevectors q are in the reciprocal axes of the conventional cell.", "The values leave out spin–orbit coupling.", "The remaining notes are on the crystal's structure and ground state.", "Without spin–orbit coupling, a narrow gap in r²SCAN+rVV10 of a compound of Sb, Te, Hg or Tl can be too wide as well as too narrow."], "caution": "Some of these results are doubtful; see the notes after them.", "values": {"has_imaginary_modes": false, "highest_frequency_cm-1": 463, "optical_frequencies_at_gamma_cm-1": [43, 43, 82, 90, 90, 181, 184, 184, 185, 185, 235, 340, 441, 463, 463], "frequencies_at_zone_boundary_cm-1": {"q = (0, 0, 3/2)": [17, 17, 29, 39, 39, 76, 90, 90, 182, 185, 185, 185, 185, 235, 341, 441, 463, 463], "q = (0, 1/2, 1)": [55, 58, 66, 76, 93, 99, 148, 182, 182, 184, 184, 204, 213, 325, 340, 390, 423, 425], "q = (1/2, 0, 1/2)": [56, 58, 64, 71, 96, 101, 148, 181, 183, 183, 184, 206, 210, 325, 341, 390, 423, 425]}, "dispersion_cm-1": {"(ζ, 0, 0)": {"ζ = 0": [0, 0, 0, 43, 43, 82, 90, 90, 181, 185, 185, 185, 201, 235, 340, 441, 463, 463], "ζ = 3/8*": [53, 53, 62, 75, 81, 105, 139, 176, 182, 184, 188, 206, 210, 285, 346, 405, 431, 431], "ζ = 3/4*": [44, 46, 51, 57, 77, 92, 119, 172, 183, 184, 188, 201, 207, 233, 343, 424, 445, 447], "ζ = 9/8*": [25, 29, 44, 44, 58, 74, 99, 132, 177, 184, 185, 193, 198, 231, 341, 437, 458, 459], "ζ = 3/2": [55, 58, 66, 76, 93, 99, 148, 182, 182, 184, 184, 204, 213, 325, 340, 390, 423, 425]}, "(ζ, ζ, 0)": {"ζ = 0": [0, 0, 0, 43, 43, 82, 90, 90, 181, 185, 185, 185, 201, 235, 340, 441, 463, 463], "ζ = 1/6*": [45, 59, 62, 64, 73, 91, 141, 172, 184, 185, 192, 201, 206, 241, 344, 420, 438, 443], "ζ = 1/4*": [59, 59, 68, 85, 92, 93, 174, 182, 189, 193, 194, 201, 202, 289, 342, 408, 409, 429], "ζ = 1/3*": [59, 63, 74, 74, 103, 103, 177, 177, 194, 196, 196, 197, 227, 318, 319, 401, 401, 423], "ζ = 1/2": [55, 58, 66, 76, 93, 99, 148, 182, 182, 184, 184, 204, 213, 325, 340, 390, 423, 425]}, "(0, 0, ζ)": {"ζ = 0": [0, 0, 0, 43, 43, 82, 90, 90, 182, 185, 185, 185, 185, 235, 341, 441, 463, 463], "ζ = 3/8*": [6, 6, 10, 42, 42, 81, 90, 90, 182, 185, 185, 185, 185, 235, 341, 441, 463, 463], "ζ = 3/4*": [12, 12, 20, 41, 41, 79, 90, 90, 182, 185, 185, 185, 185, 235, 341, 441, 463, 463], "ζ = 9/8*": [16, 16, 27, 40, 40, 77, 90, 90, 182, 185, 185, 185, 185, 235, 341, 441, 463, 463], "ζ = 3/2": [17, 17, 29, 39, 39, 76, 90, 90, 182, 185, 185, 185, 185, 235, 341, 441, 463, 463]}}, "density_of_states": {"bin_width_cm-1": 25, "percent_of_modes": [1, 4, 16, 10, 4, 2, 4, 22, 9, 2, 1, 1, 2, 5, 0, 2, 6, 7, 2]}, "mean_frequency_cm-1": 199, "mean_frequency_by_element_cm-1": {"Ga": 169, "Si": 317, "Te": 111}, "debye_temperature_of_the_mean_frequency_K": 382, "widest_gap_cm-1": 44, "branch_groups": [{"branches": 15, "range_cm-1": [0, 346], "kinetic_energy_percent": {"Te": 40, "Ga": 39, "Si": 21}}, {"branches": 3, "range_cm-1": [390, 463], "kinetic_energy_percent": {"Si": 96}}], "zero_point_energy_meV_per_atom": 37.0, "vibrational_free_energy_meV_per_atom": {"50 K": 36, "100 K": 32, "200 K": 12, "298 K": -17, "600 K": -149, "1000 K": -383}, "vibrational_entropy_J_per_K_mol_atoms": {"50 K": 4.8, "100 K": 12.3, "200 K": 24.5, "298 K": 33.1, "600 K": 49.6, "1000 K": 62.2}, "isochoric_heat_capacity_J_per_K_mol_atoms": {"50 K": 7.6, "100 K": 14.3, "200 K": 20.4, "298 K": 22.6, "600 K": 24.3, "1000 K": 24.7}, "isochoric_specific_heat_at_298_K_J_per_g_K": 0.301, "mean_on_site_force_constant_N_per_m": {"Ga": 146, "Si": 192, "Te": 121}, "rms_displacement_along_one_axis_at_298_K_Å": {"Ga": 0.113, "Si": 0.102, "Te": 0.111}, "rms_displacement_along_one_axis_at_0_K_Å": {"Ga": 0.045, "Si": 0.051, "Te": 0.04}, "rms_displacement_by_axis_at_298_K_Å": {"Ga": {"c": 0.113, "perpendicular to c": 0.113}, "Si": {"c": 0.108, "perpendicular to c": 0.099}, "Te": {"c": 0.121, "perpendicular to c": 0.105}}}, "structure": {"cell": {"a": 3.982, "c": 34.869}, "sites": [["Ga", "6c", 0, 0, 0.2455], ["Si", "6c", 0, 0, 0.177], ["Te", "6c", 0, 0, 0.3841]], "relaxed_in": "r²SCAN+rVV10", "starting_structure": "a calculated one, made by putting other elements into a structure from the Materials Project or the Crystallography Open Database and relaxing it with the learned potential PET-OMat"}, "ground_state": {"method": "r²SCAN+rVV10", "program": "dft", "energy_above_hull_meV_per_atom": 25, "magnetic_order": "none"}, "notes_on_the_results": {"notes": ["The optical frequencies at Γ are without the shift of the longitudinal modes, which takes none above the highest.", "The zone's boundary is listed only where a wave doubles the cell. The softest mode there has 56% of its kinetic energy on Te, 31% on Ga and 13% on Si, and moves the atoms mostly perpendicular to c.", "The displacements are rough, since they rest on long waves that slide layers, chains or molecules past one another."]}, "run_times": {"this_property": ["r²SCAN+rVV10 single point (6 atoms, 512 k-points): 10 s on 4 vCPUs (AMD EPYC).", "r²SCAN+rVV10 single point, 22 runs: from 14 s (6 atoms, 512 k-points) to 30 s (12 atoms, 256 k-points) on 16 vCPUs (AMD EPYC), summing to 8.4 min.", "r²SCAN DFPT permittivity and Born charges with their ground state (6 atoms, 169 k-points, 675-point k-mesh for the density and further k-points of its own for the field's response): 41 s on 16 vCPUs (AMD EPYC).", "phonopy, phonon spectrum and thermal properties from given force constants (6 atoms): 2 s on 4 vCPUs (AMD EPYC).", "phonopy, phonon density of states from given force constants (6 atoms): 2 s on 4 vCPUs (AMD EPYC).", "phonopy, phonon dispersion from given force constants (6 atoms): 2 s on 4 vCPUs (AMD EPYC).", "Together these used 2.4 vCPU-hours."]}}